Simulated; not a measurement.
{"material": "amorphous Ho₀.₇Hf₀.₃O₁.₆₅ on 4H-SiC", "family": "amorphous insulators on GaN and silicon carbide", "design": {"channel": "4H-SiC", "host": "Ho", "guest": "Hf", "share": 0.3, "nitrogen": 0}, "what": "one periodic stack of partly crystallised Ho₀.₇Hf₀.₃O₁.₆₅ and 4H-SiC(0001), with two interfaces", "formula": "Hf10Ho24C120H24O68Si120", "method": "Quenched from the melt with the learned potential PET-MAD, and partly relaxed in r²SCAN (our DFT code) with the channel's inner planes held. The barriers use this stack's line-up, HSE06 edges for the channel, and dielectric-dependent PBE0 edges for the vibrating glass. The channel is two mirrored halves, whose backs are capped with hydrogen and face each other across a gap.", "check_against_measurements": {"summary": "Barriers for holes were compared with 18 photoemission values from three groups, mostly of simple oxides on GaN. A change of insulator within one group's values was 0.63 eV off, against 1.03 eV for predicting no change, but among the metal oxides alone it was hardly better than predicting no change. Barriers for electrons failed the same check (1.6 eV off, no better than no change), and oxynitrides, the interface's own dipole and the other properties are unchecked.", "properties": {"barrier for holes": {"bar": "missed, with an error in a change of 0.63 eV, where 0.5 was allowed and predicting no change gives 1.03", "least_change_taken_as_resolved": "0.65 eV"}}, "failed": {"barrier for electrons": "an error in a change of 1.63 eV, against a bar of 0.50 and 1.60 for predicting no change"}}, "known_limit": "Against 12 measured cases on GaN and SiC, ten of this method's conduction edges were within about 0.8 eV, as often high as low. MgO's was about 3 eV too low, and that of an oxide of Al and Ti 1.5 eV too high. So a change in the barrier for electrons between insulators was no better than predicting none. Where our DFT code holds a lanthanide's 4f shell in the core, it uses pslibrary's PAW files with an added f projector. That projector was set by agreement with VASP, so a repeat in VASP isn't wholly independent.", "caveats": ["The learned potential treated Ho as Y. DFT has Ho with its 4f shell in the core, so the edges leave out any 4f levels.", "By our own rule, a cell is partly crystallised if its cations' strongest Bragg peak is over half a perfect crystal's. Glassy ones have 0.15 to 0.4 of it, and some lie between.", "The hybrid's gaps of these glasses can miss those of real films by about 2 eV either way. Silica's is 9.9 eV against a measured 8.9 (Afanas'ev and Stesmans, 2000), and MgO's barriers on GaN are 2.3 eV for holes and 0.1 for electrons, against a measured 1.2 and 2.8 (Supardan and colleagues, 2019)."], "quench_ps": 13.8, "partly_crystallised": true, "strongest_bragg_peak_of_the_cations": 0.567, "barriers_ev": {"electrons": 0.269, "holes": 2.399}, "r2scan_gap_at_one_k_point_ev": 1.763, "largest_force_left_ev_angstrom": 0.123, "structure_from_learned_potential": {"lattice_angstrom": [[9.228, 5.328, 0.0], [-9.228, 5.328, 0.0], [0.0, 0.0, 44.963]], "sites_fractional": [["Si", 0.9958, 0.4965, 0.6094], ["Si", 0.1687, 0.8338, 0.6086], ["Si", 0.0008, 0.0002, 0.6069], ["Si", 0.1631, 0.3314, 0.6116], ["Si", 0.334, 0.6679, 0.6114], ["Si", 0.3328, 0.1719, 0.6096], ["Si", 0.4987, 0.4991, 0.6102], ["Si", 0.6661, 0.8328, 0.6099], ["Si", 0.5016, 0.0052, 0.6102], ["Si", 0.6672, 0.3365, 0.6094], ["Si", 0.839, 0.67, 0.6082], ["Si", 0.8345, 0.168, 0.6083], ["C", 0.1666, 0.6649, 0.5963], ["C", 0.3346, 0.0034, 0.5961], ["C", 0.1664, 0.1695, 0.5952], ["C", 0.3316, 0.4998, 0.5972], ["C", 0.4997, 0.8352, 0.5967], ["C", 0.5008, 0.3355, 0.5955], ["C", 0.6672, 0.6666, 0.5962], ["C", 0.8315, 0.9992, 0.5953], ["C", 0.6675, 0.1691, 0.5956], ["C", 0.8332, 0.5012, 0.595], ["C", 0.0032, 0.8347, 0.594], ["C", 0.0007, 0.3333, 0.5953], ["Si", 0.1668, 0.6661, 0.5539], ["Si", 0.3337, 0.0008, 0.5537], ["Si", 0.167, 0.1678, 0.5534], ["Si", 0.3326, 0.4998, 0.5543], ["Si", 0.4996, 0.8335, 0.554], ["Si", 0.5002, 0.3339, 0.5536], ["Si", 0.6664, 0.6664, 0.5537], ["Si", 0.8325, 0.9997, 0.5532], ["Si", 0.6666, 0.167, 0.5535], ["Si", 0.8331, 0.5, 0.5533], ["Si", 0.0007, 0.8334, 0.5527], ["Si", 0.0006, 0.3334, 0.5535], ["C", 0.1667, 0.5, 0.5396], ["C", 0.3333, 0.8333, 0.5396], ["C", 0.1667, 1.0, 0.5396], ["C", 0.3333, 0.3333, 0.5396], ["C", 0.5, 0.6667, 0.5396], ["C", 0.5, 0.1667, 0.5396], ["C", 0.6667, 0.5, 0.5396], ["C", 0.8333, 0.8333, 0.5396], ["C", 0.6667, 1.0, 0.5396], ["C", 0.8333, 0.3333, 0.5396], ["C", 0.0, 0.6667, 0.5396], ["C", 0.0, 0.1667, 0.5396], ["Si", 0.1667, 0.5, 0.4975], ["Si", 0.3333, 0.8333, 0.4975], ["Si", 0.1667, 1.0, 0.4975], ["Si", 0.3333, 0.3333, 0.4975], ["Si", 0.5, 0.6667, 0.4975], ["Si", 0.5, 0.1667, 0.4975], ["Si", 0.6667, 0.5, 0.4975], ["Si", 0.8333, 0.8333, 0.4975], ["Si", 0.6667, 1.0, 0.4975], ["Si", 0.8333, 0.3333, 0.4975], ["Si", 0.0, 0.6667, 0.4975], ["Si", 0.0, 0.1667, 0.4975], ["C", 0.1667, 0.6667, 0.4835], ["C", 0.3333, 0.0, 0.4835], ["C", 0.1667, 0.1667, 0.4835], ["C", 0.3333, 0.5, 0.4835], ["C", 0.5, 0.8333, 0.4835], ["C", 0.5, 0.3333, 0.4835], ["C", 0.6667, 0.6667, 0.4835], ["C", 0.8333, 0.0, 0.4835], ["C", 0.6667, 0.1667, 0.4835], ["C", 0.8333, 0.5, 0.4835], ["C", 0.0, 0.8333, 0.4835], ["C", 0.0, 0.3333, 0.4835], ["Si", 0.1667, 0.6667, 0.4415], ["Si", 0.3333, 0.0, 0.4415], ["Si", 0.1667, 0.1667, 0.4415], ["Si", 0.3333, 0.5, 0.4415], ["Si", 0.5, 0.8333, 0.4415], ["Si", 0.5, 0.3333, 0.4415], ["Si", 0.6667, 0.6667, 0.4415], ["Si", 0.8333, 0.0, 0.4415], ["Si", 0.6667, 0.1667, 0.4415], ["Si", 0.8333, 0.5, 0.4415], ["Si", 0.0, 0.8333, 0.4415], ["Si", 0.0, 0.3333, 0.4415], ["C", 1.0, 0.5, 0.4276], ["C", 0.1667, 0.8333, 0.4276], ["C", 0.0, 0.0, 0.4276], ["C", 0.1667, 0.3333, 0.4276], ["C", 0.3333, 0.6667, 0.4276], ["C", 0.3333, 0.1667, 0.4276], ["C", 0.5, 0.5, 0.4276], ["C", 0.6667, 0.8333, 0.4276], ["C", 0.5, 1.0, 0.4276], ["C", 0.6667, 0.3333, 0.4276], ["C", 0.8333, 0.6667, 0.4276], ["C", 0.8333, 0.1667, 0.4276], ["Si", 1.0, 0.5, 0.3855], ["Si", 0.1667, 0.8333, 0.3855], ["Si", 0.0, 0.0, 0.3855], ["Si", 0.1667, 0.3333, 0.3855], ["Si", 0.3333, 0.6667, 0.3855], ["Si", 0.3333, 0.1667, 0.3855], ["Si", 0.5, 0.5, 0.3855], ["Si", 0.6667, 0.8333, 0.3855], ["Si", 0.5, 1.0, 0.3855], ["Si", 0.6667, 0.3333, 0.3855], ["Si", 0.8333, 0.6667, 0.3855], ["Si", 0.8333, 0.1667, 0.3855], ["C", 0.1667, 0.6667, 0.3715], ["C", 0.3333, 0.0, 0.3715], ["C", 0.1667, 0.1667, 0.3715], ["C", 0.3333, 0.5, 0.3715], ["C", 0.5, 0.8333, 0.3715], ["C", 0.5, 0.3333, 0.3715], ["C", 0.6667, 0.6667, 0.3715], ["C", 0.8333, 0.0, 0.3715], ["C", 0.6667, 0.1667, 0.3715], ["C", 0.8333, 0.5, 0.3715], ["C", 0.0, 0.8333, 0.3715], ["C", 0.0, 0.3333, 0.3715], ["H", 0.1667, 0.6667, 0.3477], ["H", 0.3333, 0.0, 0.3477], ["H", 0.1667, 0.1667, 0.3477], ["H", 0.3333, 0.5, 0.3477], ["H", 0.5, 0.8333, 0.3477], ["H", 0.5, 0.3333, 0.3477], ["H", 0.6667, 0.6667, 0.3477], ["H", 0.8333, 0.0, 0.3477], ["H", 0.6667, 0.1667, 0.3477], ["H", 0.8333, 0.5, 0.3477], ["H", 0.0, 0.8333, 0.3477], ["H", 0.0, 0.3333, 0.3477], ["Si", 0.001, 0.5014, 0.9993], ["Si", 0.1679, 0.8339, 0.9996], ["Si", 0.0007, 0.0006, 0.9996], ["Si", 0.1662, 0.3363, 0.0001], ["Si", 0.3373, 0.6721, 0.9997], ["Si", 0.3341, 0.164, 0.9982], ["Si", 0.5044, 0.5024, 0.9997], ["Si", 0.6681, 0.8341, 0.9999], ["Si", 0.5001, 0.9975, 0.0009], ["Si", 0.6671, 0.3326, 0.9976], ["Si", 0.8368, 0.6688, 0.9999], ["Si", 0.8306, 0.1674, 0.9991], ["C", 0.1684, 0.6679, 0.0137], ["C", 0.3335, 0.0002, 0.0139], ["C", 0.1687, 0.1684, 0.0128], ["C", 0.3357, 0.5025, 0.0131], ["C", 0.5021, 0.8333, 0.0148], ["C", 0.5, 0.3324, 0.0126], ["C", 0.6688, 0.6677, 0.014], ["C", 0.8347, 0.0014, 0.0134], ["C", 0.6658, 0.1677, 0.0137], ["C", 0.833, 0.499, 0.0131], ["C", 0.0021, 0.8355, 0.014], ["C", 0.9994, 0.3339, 0.0138], ["Si", 0.167, 0.667, 0.0557], ["Si", 0.3332, 0.0003, 0.0558], ["Si", 0.1672, 0.1669, 0.0555], ["Si", 0.3338, 0.5006, 0.0556], ["Si", 0.5003, 0.8331, 0.0562], ["Si", 0.5, 0.3328, 0.0552], ["Si", 0.6669, 0.6668, 0.0559], ["Si", 0.8336, 0.0002, 0.0556], ["Si", 0.6667, 0.1674, 0.0556], ["Si", 0.8329, 0.4992, 0.0554], ["Si", 0.0003, 0.8338, 0.0558], ["Si", 0.9996, 0.3334, 0.0557], ["C", 0.1667, 0.5, 0.0699], ["C", 0.3333, 0.8333, 0.0699], ["C", 0.1667, 1.0, 0.0699], ["C", 0.3333, 0.3333, 0.0699], ["C", 0.5, 0.6667, 0.0699], ["C", 0.5, 0.1667, 0.0699], ["C", 0.6667, 0.5, 0.0699], ["C", 0.8333, 0.8333, 0.0699], ["C", 0.6667, 1.0, 0.0699], ["C", 0.8333, 0.3333, 0.0699], ["C", 0.0, 0.6667, 0.0699], ["C", 0.0, 0.1667, 0.0699], ["Si", 0.1667, 0.5, 0.112], ["Si", 0.3333, 0.8333, 0.112], ["Si", 0.1667, 1.0, 0.112], ["Si", 0.3333, 0.3333, 0.112], ["Si", 0.5, 0.6667, 0.112], ["Si", 0.5, 0.1667, 0.112], ["Si", 0.6667, 0.5, 0.112], ["Si", 0.8333, 0.8333, 0.112], ["Si", 0.6667, 1.0, 0.112], ["Si", 0.8333, 0.3333, 0.112], ["Si", 0.0, 0.6667, 0.112], ["Si", 0.0, 0.1667, 0.112], ["C", 0.1667, 0.6667, 0.126], ["C", 0.3333, 0.0, 0.126], ["C", 0.1667, 0.1667, 0.126], ["C", 0.3333, 0.5, 0.126], ["C", 0.5, 0.8333, 0.126], ["C", 0.5, 0.3333, 0.126], ["C", 0.6667, 0.6667, 0.126], ["C", 0.8333, 0.0, 0.126], ["C", 0.6667, 0.1667, 0.126], ["C", 0.8333, 0.5, 0.126], ["C", 0.0, 0.8333, 0.126], ["C", 0.0, 0.3333, 0.126], ["Si", 0.1667, 0.6667, 0.168], ["Si", 0.3333, 0.0, 0.168], ["Si", 0.1667, 0.1667, 0.168], ["Si", 0.3333, 0.5, 0.168], ["Si", 0.5, 0.8333, 0.168], ["Si", 0.5, 0.3333, 0.168], ["Si", 0.6667, 0.6667, 0.168], ["Si", 0.8333, 0.0, 0.168], ["Si", 0.6667, 0.1667, 0.168], ["Si", 0.8333, 0.5, 0.168], ["Si", 0.0, 0.8333, 0.168], ["Si", 0.0, 0.3333, 0.168], ["C", 1.0, 0.5, 0.1819], ["C", 0.1667, 0.8333, 0.1819], ["C", 0.0, 0.0, 0.1819], ["C", 0.1667, 0.3333, 0.1819], ["C", 0.3333, 0.6667, 0.1819], ["C", 0.3333, 0.1667, 0.1819], ["C", 0.5, 0.5, 0.1819], ["C", 0.6667, 0.8333, 0.1819], ["C", 0.5, 1.0, 0.1819], ["C", 0.6667, 0.3333, 0.1819], ["C", 0.8333, 0.6667, 0.1819], ["C", 0.8333, 0.1667, 0.1819], ["Si", 1.0, 0.5, 0.224], ["Si", 0.1667, 0.8333, 0.224], ["Si", 0.0, 0.0, 0.224], ["Si", 0.1667, 0.3333, 0.224], ["Si", 0.3333, 0.6667, 0.224], ["Si", 0.3333, 0.1667, 0.224], ["Si", 0.5, 0.5, 0.224], ["Si", 0.6667, 0.8333, 0.224], ["Si", 0.5, 1.0, 0.224], ["Si", 0.6667, 0.3333, 0.224], ["Si", 0.8333, 0.6667, 0.224], ["Si", 0.8333, 0.1667, 0.224], ["C", 0.1667, 0.6667, 0.238], ["C", 0.3333, 0.0, 0.238], ["C", 0.1667, 0.1667, 0.238], ["C", 0.3333, 0.5, 0.238], ["C", 0.5, 0.8333, 0.238], ["C", 0.5, 0.3333, 0.238], ["C", 0.6667, 0.6667, 0.238], ["C", 0.8333, 0.0, 0.238], ["C", 0.6667, 0.1667, 0.238], ["C", 0.8333, 0.5, 0.238], ["C", 0.0, 0.8333, 0.238], ["C", 0.0, 0.3333, 0.238], ["H", 0.1667, 0.6667, 0.2618], ["H", 0.3333, 0.0, 0.2618], ["H", 0.1667, 0.1667, 0.2618], ["H", 0.3333, 0.5, 0.2618], ["H", 0.5, 0.8333, 0.2618], ["H", 0.5, 0.3333, 0.2618], ["H", 0.6667, 0.6667, 0.2618], ["H", 0.8333, 0.0, 0.2618], ["H", 0.6667, 0.1667, 0.2618], ["H", 0.8333, 0.5, 0.2618], ["H", 0.0, 0.8333, 0.2618], ["H", 0.0, 0.3333, 0.2618], ["O", 0.1306, 0.6295, 0.8983], ["Ho", 0.1409, 0.6222, 0.6785], ["O", 0.2436, 0.4932, 0.8331], ["O", 0.1668, 0.84, 0.9633], ["O", 0.4971, 0.4991, 0.647], ["O", 0.8544, 0.0339, 0.8924], ["Ho", 0.2666, 0.3423, 0.8046], ["Ho", 0.9607, 0.7269, 0.7445], ["O", 0.5173, 0.5786, 0.7073], ["O", 0.5589, 0.9438, 0.9067], ["O", 0.151, 0.0407, 0.6953], ["O", 0.5085, 0.0704, 0.7574], ["O", 0.86, 0.8551, 0.6958], ["O", 0.6335, 0.042, 0.8147], ["O", 0.0966, 0.6287, 0.7549], ["O", 0.3645, 0.572, 0.9153], ["O", 0.6602, 0.8242, 0.6468], ["Ho", 0.9674, 0.1553, 0.9326], ["O", 0.2906, 0.9804, 0.9027], ["Hf", 0.6799, 0.0544, 0.7391], ["O", 0.5124, 0.5041, 0.9627], ["Hf", 0.0523, 0.4098, 0.739], ["O", 0.9178, 0.7697, 0.7909], ["O", 0.9985, 0.9934, 0.643], ["O", 0.1688, 0.9447, 0.759], ["O", 0.7465, 0.0697, 0.6963], ["O", 0.662, 0.8312, 0.9638], ["Ho", 0.5831, 0.3107, 0.743], ["O", 0.8927, 0.2385, 0.8441], ["O", 0.8398, 0.671, 0.9641], ["O", 0.1667, 0.8299, 0.6453], ["Ho", 0.1225, 0.7878, 0.8701], ["Hf", 0.5304, 0.7702, 0.9294], ["O", 0.3301, 0.1531, 0.9607], ["O", 0.3258, 0.873, 0.6975], ["Ho", 0.8897, 0.1795, 0.7973], ["O", 0.8346, 0.2552, 0.7534], ["Hf", 0.7875, 0.2879, 0.6741], ["O", 0.079, 0.2493, 0.717], ["O", 0.1736, 0.1506, 0.9107], ["O", 0.5751, 0.6318, 0.78], ["Ho", 0.1677, 0.6194, 0.8033], ["Ho", 0.5164, 0.1217, 0.9316], ["O", 0.3802, 0.7238, 0.7782], ["Ho", 0.3488, 0.1722, 0.8756], ["Ho", 0.9541, 0.1, 0.6798], ["O", 0.5256, 0.1417, 0.8592], ["Ho", 0.4679, 0.1079, 0.812], ["O", 0.9475, 0.4163, 0.7015], ["O", 0.5234, 0.8358, 0.7282], ["O", 0.3203, 0.3964, 0.7576], ["O", 0.2495, 0.55, 0.7153], ["Ho", 0.0661, 0.4347, 0.8649], ["O", 0.3434, 0.6813, 0.9628], ["Hf", 0.1369, 0.9606, 0.9337], ["O", 0.2843, 0.1606, 0.8278], ["Ho", 0.3929, 0.0984, 0.681], ["O", 0.1553, 0.3216, 0.6485], ["Ho", 0.3277, 0.3929, 0.6828], ["O", 0.1647, 0.3441, 0.9632], ["O", 0.9837, 0.8204, 0.9043], ["O", 0.9995, 0.8908, 0.8474], ["O", 0.699, 0.8485, 0.8458], ["O", 0.5489, 0.3272, 0.792], ["O", 0.6721, 0.7136, 0.9068], ["O", 0.0102, 0.7026, 0.6989], ["O", 0.6741, 0.339, 0.6459], ["Hf", 0.0946, 0.95, 0.8069], ["O", 0.6198, 0.2152, 0.7027], ["O", 0.3358, 0.1893, 0.6455], ["O", 0.4952, 0.9856, 0.9651], ["O", 0.5006, 0.3304, 0.9078], ["O", 0.0094, 0.0065, 0.9625], ["Ho", 0.7148, 0.5583, 0.7961], ["O", 0.8571, 0.6854, 0.6446], ["Ho", 0.6919, 0.5334, 0.9335], ["Ho", 0.6863, 0.6632, 0.6739], ["O", 0.5064, 0.0163, 0.647], ["O", 0.0135, 0.5087, 0.9632], ["O", 0.3948, 0.264, 0.7137], ["O", 0.337, 0.675, 0.6485], ["O", 0.6587, 0.3297, 0.9606], ["Ho", 0.1889, 0.1508, 0.7403], ["O", 0.758, 0.5283, 0.7518], ["O", 0.0753, 0.3607, 0.9097], ["O", 0.9797, 0.4805, 0.6455], ["O", 0.0778, 0.1253, 0.7889], ["Ho", 0.6848, 0.0574, 0.8635], ["O", 0.0291, 0.5951, 0.8403], ["O", 0.0818, 0.3919, 0.7838], ["O", 0.2409, 0.8815, 0.8167], ["Hf", 0.834, 0.8546, 0.8792], ["Ho", 0.3197, 0.8512, 0.7458], ["Ho", 0.3326, 0.3585, 0.9321], ["O", 0.7584, 0.9768, 0.7692], ["Hf", 0.1673, 0.5458, 0.9337], ["O", 0.8409, 0.1726, 0.6451], ["Ho", 0.6015, 0.8303, 0.8022], ["Hf", 0.4361, 0.6081, 0.7452], ["O", 0.8256, 0.1681, 0.9633], ["Ho", 0.5151, 0.8608, 0.6781], ["Hf", 0.0292, 0.8585, 0.6727]]}, "structure_after_r2scan": {"lattice_angstrom": [[9.228, 5.328, 0.0], [-9.228, 5.328, 0.0], [0.0, 0.0, 44.963]], "sites_fractional": [["Si", 0.9969, 0.4966, 0.6097], ["Si", 0.1675, 0.8329, 0.6098], ["Si", 0.9985, 0.9976, 0.6083], ["Si", 0.1626, 0.3299, 0.6113], ["Si", 0.3341, 0.6672, 0.6117], ["Si", 0.3334, 0.1701, 0.61], ["Si", 0.4994, 0.4973, 0.6093], ["Si", 0.6665, 0.8301, 0.6102], ["Si", 0.5027, 0.0039, 0.6103], ["Si", 0.667, 0.3355, 0.6092], ["Si", 0.8378, 0.6679, 0.6094], ["Si", 0.8345, 0.1677, 0.6082], ["C", 0.1669, 0.6654, 0.5967], ["C", 0.3342, 0.0016, 0.5967], ["C", 0.1655, 0.1665, 0.596], ["C", 0.3316, 0.4988, 0.5973], ["C", 0.5006, 0.8339, 0.597], ["C", 0.5001, 0.333, 0.5953], ["C", 0.6678, 0.6652, 0.5962], ["C", 0.8313, 0.9982, 0.5957], ["C", 0.6677, 0.1684, 0.5955], ["C", 0.8335, 0.5008, 0.5954], ["C", 0.002, 0.8333, 0.5951], ["C", 0.001, 0.3331, 0.5953], ["Si", 0.1668, 0.6662, 0.5541], ["Si", 0.3334, 0.0003, 0.554], ["Si", 0.1666, 0.1669, 0.5537], ["Si", 0.3324, 0.4996, 0.5543], ["Si", 0.4999, 0.8333, 0.5542], ["Si", 0.5, 0.3332, 0.5534], ["Si", 0.6669, 0.6663, 0.5537], ["Si", 0.8325, 0.9994, 0.5535], ["Si", 0.6666, 0.1669, 0.5535], ["Si", 0.8333, 0.5002, 0.5535], ["Si", 0.0004, 0.8331, 0.5533], ["Si", 0.0007, 0.3335, 0.5535], ["C", 0.1667, 0.5, 0.5396], ["C", 0.3333, 0.8333, 0.5396], ["C", 0.1667, 1.0, 0.5396], ["C", 0.3333, 0.3333, 0.5396], ["C", 0.5, 0.6667, 0.5396], ["C", 0.5, 0.1667, 0.5396], ["C", 0.6667, 0.5, 0.5396], ["C", 0.8333, 0.8333, 0.5396], ["C", 0.6667, 1.0, 0.5396], ["C", 0.8333, 0.3333, 0.5396], ["C", 0.0, 0.6667, 0.5396], ["C", 0.0, 0.1667, 0.5396], ["Si", 0.1667, 0.5, 0.4975], ["Si", 0.3333, 0.8333, 0.4975], ["Si", 0.1667, 1.0, 0.4975], ["Si", 0.3333, 0.3333, 0.4975], ["Si", 0.5, 0.6667, 0.4975], ["Si", 0.5, 0.1667, 0.4975], ["Si", 0.6667, 0.5, 0.4975], ["Si", 0.8333, 0.8333, 0.4975], ["Si", 0.6667, 1.0, 0.4975], ["Si", 0.8333, 0.3333, 0.4975], ["Si", 0.0, 0.6667, 0.4975], ["Si", 0.0, 0.1667, 0.4975], ["C", 0.1667, 0.6667, 0.4835], ["C", 0.3333, 0.0, 0.4835], ["C", 0.1667, 0.1667, 0.4835], ["C", 0.3333, 0.5, 0.4835], ["C", 0.5, 0.8333, 0.4835], ["C", 0.5, 0.3333, 0.4835], ["C", 0.6667, 0.6667, 0.4835], ["C", 0.8333, 0.0, 0.4835], ["C", 0.6667, 0.1667, 0.4835], ["C", 0.8333, 0.5, 0.4835], ["C", 0.0, 0.8333, 0.4835], ["C", 0.0, 0.3333, 0.4835], ["Si", 0.1667, 0.6667, 0.4415], ["Si", 0.3333, 0.0, 0.4415], ["Si", 0.1667, 0.1667, 0.4415], ["Si", 0.3333, 0.5, 0.4415], ["Si", 0.5, 0.8333, 0.4415], ["Si", 0.5, 0.3333, 0.4415], ["Si", 0.6667, 0.6667, 0.4415], ["Si", 0.8333, 0.0, 0.4415], ["Si", 0.6667, 0.1667, 0.4415], ["Si", 0.8333, 0.5, 0.4415], ["Si", 0.0, 0.8333, 0.4415], ["Si", 0.0, 0.3333, 0.4415], ["C", 1.0, 0.5, 0.4276], ["C", 0.1667, 0.8333, 0.4276], ["C", 0.0, 0.0, 0.4276], ["C", 0.1667, 0.3333, 0.4276], ["C", 0.3333, 0.6667, 0.4276], ["C", 0.3333, 0.1667, 0.4276], ["C", 0.5, 0.5, 0.4276], ["C", 0.6667, 0.8333, 0.4276], ["C", 0.5, 1.0, 0.4276], ["C", 0.6667, 0.3333, 0.4276], ["C", 0.8333, 0.6667, 0.4276], ["C", 0.8333, 0.1667, 0.4276], ["Si", 1.0, 0.5, 0.3855], ["Si", 0.1667, 0.8333, 0.3855], ["Si", 0.0, 0.0, 0.3855], ["Si", 0.1667, 0.3333, 0.3855], ["Si", 0.3333, 0.6667, 0.3855], ["Si", 0.3333, 0.1667, 0.3855], ["Si", 0.5, 0.5, 0.3855], ["Si", 0.6667, 0.8333, 0.3855], ["Si", 0.5, 1.0, 0.3855], ["Si", 0.6667, 0.3333, 0.3855], ["Si", 0.8333, 0.6667, 0.3855], ["Si", 0.8333, 0.1667, 0.3855], ["C", 0.1667, 0.6667, 0.3715], ["C", 0.3333, 0.0, 0.3715], ["C", 0.1667, 0.1667, 0.3715], ["C", 0.3333, 0.5, 0.3715], ["C", 0.5, 0.8333, 0.3715], ["C", 0.5, 0.3333, 0.3715], ["C", 0.6667, 0.6667, 0.3715], ["C", 0.8333, 0.0, 0.3715], ["C", 0.6667, 0.1667, 0.3715], ["C", 0.8333, 0.5, 0.3715], ["C", 0.0, 0.8333, 0.3715], ["C", 0.0, 0.3333, 0.3715], ["H", 0.1667, 0.6667, 0.3477], ["H", 0.3333, 0.0, 0.3477], ["H", 0.1667, 0.1667, 0.3477], ["H", 0.3333, 0.5, 0.3477], ["H", 0.5, 0.8333, 0.3477], ["H", 0.5, 0.3333, 0.3477], ["H", 0.6667, 0.6667, 0.3477], ["H", 0.8333, 0.0, 0.3477], ["H", 0.6667, 0.1667, 0.3477], ["H", 0.8333, 0.5, 0.3477], ["H", 0.0, 0.8333, 0.3477], ["H", 0.0, 0.3333, 0.3477], ["Si", 0.9998, 0.5005, 0.9996], ["Si", 0.1661, 0.8334, 0.9998], ["Si", 0.9986, 0.9994, 0.9997], ["Si", 0.1639, 0.3345, 0.9998], ["Si", 0.335, 0.6709, 0.9996], ["Si", 0.3323, 0.1627, 0.9985], ["Si", 0.5026, 0.5012, 0.9999], ["Si", 0.6653, 0.8324, 0.9998], ["Si", 0.4985, 0.9969, 0.0011], ["Si", 0.6653, 0.3312, 0.9978], ["Si", 0.8347, 0.6675, 1.0], ["Si", 0.8296, 0.1663, 0.9992], ["C", 0.167, 0.6675, 0.0136], ["C", 0.3321, 0.9993, 0.014], ["C", 0.167, 0.1673, 0.0127], ["C", 0.3338, 0.5012, 0.0128], ["C", 0.5002, 0.8323, 0.0146], ["C", 0.4986, 0.3315, 0.0126], ["C", 0.6671, 0.6668, 0.0139], ["C", 0.8326, 0.9998, 0.0132], ["C", 0.6649, 0.1668, 0.0136], ["C", 0.8318, 0.4981, 0.013], ["C", 0.0002, 0.8344, 0.0139], ["C", 0.9982, 0.333, 0.0137], ["Si", 0.1669, 0.667, 0.0557], ["Si", 0.3329, 0.0001, 0.0559], ["Si", 0.1669, 0.1667, 0.0554], ["Si", 0.3335, 0.5003, 0.0555], ["Si", 0.4999, 0.8328, 0.0561], ["Si", 0.4997, 0.3325, 0.0553], ["Si", 0.6666, 0.6666, 0.0558], ["Si", 0.8331, 0.9998, 0.0555], ["Si", 0.6666, 0.1673, 0.0556], ["Si", 0.8326, 0.4989, 0.0554], ["Si", 0.9999, 0.8336, 0.0558], ["Si", 0.9994, 0.3331, 0.0557], ["C", 0.1667, 0.5, 0.0699], ["C", 0.3333, 0.8333, 0.0699], ["C", 0.1667, 1.0, 0.0699], ["C", 0.3333, 0.3333, 0.0699], ["C", 0.5, 0.6667, 0.0699], ["C", 0.5, 0.1667, 0.0699], ["C", 0.6667, 0.5, 0.0699], ["C", 0.8333, 0.8333, 0.0699], ["C", 0.6667, 1.0, 0.0699], ["C", 0.8333, 0.3333, 0.0699], ["C", 0.0, 0.6667, 0.0699], ["C", 0.0, 0.1667, 0.0699], ["Si", 0.1667, 0.5, 0.112], ["Si", 0.3333, 0.8333, 0.112], ["Si", 0.1667, 1.0, 0.112], ["Si", 0.3333, 0.3333, 0.112], ["Si", 0.5, 0.6667, 0.112], ["Si", 0.5, 0.1667, 0.112], ["Si", 0.6667, 0.5, 0.112], ["Si", 0.8333, 0.8333, 0.112], ["Si", 0.6667, 1.0, 0.112], ["Si", 0.8333, 0.3333, 0.112], ["Si", 0.0, 0.6667, 0.112], ["Si", 0.0, 0.1667, 0.112], ["C", 0.1667, 0.6667, 0.126], ["C", 0.3333, 0.0, 0.126], ["C", 0.1667, 0.1667, 0.126], ["C", 0.3333, 0.5, 0.126], ["C", 0.5, 0.8333, 0.126], ["C", 0.5, 0.3333, 0.126], ["C", 0.6667, 0.6667, 0.126], ["C", 0.8333, 0.0, 0.126], ["C", 0.6667, 0.1667, 0.126], ["C", 0.8333, 0.5, 0.126], ["C", 0.0, 0.8333, 0.126], ["C", 0.0, 0.3333, 0.126], ["Si", 0.1667, 0.6667, 0.168], ["Si", 0.3333, 0.0, 0.168], ["Si", 0.1667, 0.1667, 0.168], ["Si", 0.3333, 0.5, 0.168], ["Si", 0.5, 0.8333, 0.168], ["Si", 0.5, 0.3333, 0.168], ["Si", 0.6667, 0.6667, 0.168], ["Si", 0.8333, 0.0, 0.168], ["Si", 0.6667, 0.1667, 0.168], ["Si", 0.8333, 0.5, 0.168], ["Si", 0.0, 0.8333, 0.168], ["Si", 0.0, 0.3333, 0.168], ["C", 1.0, 0.5, 0.1819], ["C", 0.1667, 0.8333, 0.1819], ["C", 0.0, 0.0, 0.1819], ["C", 0.1667, 0.3333, 0.1819], ["C", 0.3333, 0.6667, 0.1819], ["C", 0.3333, 0.1667, 0.1819], ["C", 0.5, 0.5, 0.1819], ["C", 0.6667, 0.8333, 0.1819], ["C", 0.5, 1.0, 0.1819], ["C", 0.6667, 0.3333, 0.1819], ["C", 0.8333, 0.6667, 0.1819], ["C", 0.8333, 0.1667, 0.1819], ["Si", 1.0, 0.5, 0.224], ["Si", 0.1667, 0.8333, 0.224], ["Si", 0.0, 0.0, 0.224], ["Si", 0.1667, 0.3333, 0.224], ["Si", 0.3333, 0.6667, 0.224], ["Si", 0.3333, 0.1667, 0.224], ["Si", 0.5, 0.5, 0.224], ["Si", 0.6667, 0.8333, 0.224], ["Si", 0.5, 1.0, 0.224], ["Si", 0.6667, 0.3333, 0.224], ["Si", 0.8333, 0.6667, 0.224], ["Si", 0.8333, 0.1667, 0.224], ["C", 0.1667, 0.6667, 0.238], ["C", 0.3333, 0.0, 0.238], ["C", 0.1667, 0.1667, 0.238], ["C", 0.3333, 0.5, 0.238], ["C", 0.5, 0.8333, 0.238], ["C", 0.5, 0.3333, 0.238], ["C", 0.6667, 0.6667, 0.238], ["C", 0.8333, 0.0, 0.238], ["C", 0.6667, 0.1667, 0.238], ["C", 0.8333, 0.5, 0.238], ["C", 0.0, 0.8333, 0.238], ["C", 0.0, 0.3333, 0.238], ["H", 0.1667, 0.6667, 0.2618], ["H", 0.3333, 0.0, 0.2618], ["H", 0.1667, 0.1667, 0.2618], ["H", 0.3333, 0.5, 0.2618], ["H", 0.5, 0.8333, 0.2618], ["H", 0.5, 0.3333, 0.2618], ["H", 0.6667, 0.6667, 0.2618], ["H", 0.8333, 0.0, 0.2618], ["H", 0.6667, 0.1667, 0.2618], ["H", 0.8333, 0.5, 0.2618], ["H", 0.0, 0.8333, 0.2618], ["H", 0.0, 0.3333, 0.2618], ["O", 0.1259, 0.6299, 0.8981], ["Ho", 0.1467, 0.6239, 0.6786], ["O", 0.2194, 0.4854, 0.8335], ["O", 0.1633, 0.8407, 0.9633], ["O", 0.4991, 0.4913, 0.646], ["O", 0.8439, 0.0263, 0.8927], ["Ho", 0.2326, 0.3287, 0.8051], ["Ho", 0.9393, 0.7277, 0.7433], ["O", 0.4834, 0.5549, 0.7046], ["O", 0.5494, 0.9362, 0.9068], ["O", 0.1316, 0.0494, 0.6947], ["O", 0.4886, 0.0431, 0.7556], ["O", 0.8511, 0.7977, 0.7028], ["O", 0.6174, 0.0309, 0.815], ["O", 0.0592, 0.6136, 0.759], ["O", 0.3553, 0.56, 0.9157], ["O", 0.6621, 0.8155, 0.6472], ["Ho", 0.963, 0.1521, 0.9323], ["O", 0.283, 0.9786, 0.9024], ["Hf", 0.6642, 0.034, 0.7383], ["O", 0.5112, 0.5016, 0.9627], ["Hf", 0.0264, 0.4122, 0.7406], ["O", 0.9024, 0.759, 0.7906], ["O", 0.9884, 0.9866, 0.6446], ["O", 0.1553, 0.9415, 0.7593], ["O", 0.753, 0.059, 0.6966], ["O", 0.655, 0.8267, 0.9635], ["Ho", 0.587, 0.2905, 0.7437], ["O", 0.8756, 0.2301, 0.8441], ["O", 0.8351, 0.6677, 0.9641], ["O", 0.1628, 0.8298, 0.6467], ["Ho", 0.1139, 0.7859, 0.87], ["Hf", 0.5225, 0.7629, 0.9295], ["O", 0.3282, 0.1516, 0.9608], ["O", 0.3443, 0.8747, 0.6964], ["Ho", 0.8652, 0.1706, 0.7975], ["O", 0.8045, 0.2472, 0.7536], ["Hf", 0.7819, 0.2848, 0.6734], ["O", 0.0744, 0.2596, 0.7184], ["O", 0.1694, 0.1505, 0.9107], ["O", 0.5623, 0.627, 0.7791], ["Ho", 0.1492, 0.6145, 0.8042], ["Ho", 0.5069, 0.1193, 0.9323], ["O", 0.3612, 0.7134, 0.7778], ["Ho", 0.341, 0.1683, 0.8754], ["Ho", 0.9708, 0.1259, 0.6787], ["O", 0.5094, 0.1283, 0.8585], ["Ho", 0.4521, 0.0946, 0.8119], ["O", 0.9332, 0.4216, 0.7013], ["O", 0.5225, 0.818, 0.7269], ["O", 0.311, 0.3841, 0.7598], ["O", 0.23, 0.5719, 0.722], ["Ho", 0.0454, 0.4293, 0.8651], ["O", 0.339, 0.6784, 0.9625], ["Hf", 0.1291, 0.9563, 0.9338], ["O", 0.2764, 0.1596, 0.8266], ["Ho", 0.3932, 0.0839, 0.6813], ["O", 0.1525, 0.3165, 0.6486], ["Ho", 0.3342, 0.358, 0.6783], ["O", 0.1609, 0.3394, 0.9627], ["O", 0.9762, 0.8179, 0.9038], ["O", 0.9874, 0.8858, 0.8471], ["O", 0.6846, 0.8438, 0.8456], ["O", 0.5613, 0.3126, 0.7915], ["O", 0.6642, 0.7061, 0.9068], ["O", 0.0714, 0.7431, 0.7044], ["O", 0.6716, 0.3387, 0.6459], ["Hf", 0.0789, 0.9407, 0.8064], ["O", 0.6136, 0.1968, 0.7014], ["O", 0.3383, 0.1877, 0.6464], ["O", 0.4915, 0.9858, 0.9654], ["O", 0.4946, 0.3229, 0.9075], ["O", 0.0065, 0.0057, 0.9624], ["Ho", 0.6985, 0.5483, 0.7932], ["O", 0.8514, 0.6811, 0.6464], ["Ho", 0.6877, 0.5297, 0.9341], ["Ho", 0.6716, 0.6504, 0.6751], ["O", 0.511, 0.0159, 0.647], ["O", 0.0123, 0.5074, 0.9634], ["O", 0.3918, 0.2443, 0.7146], ["O", 0.338, 0.6752, 0.6487], ["O", 0.654, 0.3273, 0.9605], ["Ho", 0.1837, 0.1537, 0.7407], ["O", 0.7385, 0.5212, 0.7488], ["O", 0.0517, 0.3556, 0.9095], ["O", 0.9836, 0.4829, 0.6459], ["O", 0.0546, 0.115, 0.7898], ["Ho", 0.6707, 0.0463, 0.8635], ["O", 0.0112, 0.5894, 0.8414], ["O", 0.06, 0.3804, 0.7841], ["O", 0.2245, 0.8717, 0.8183], ["Hf", 0.8224, 0.8484, 0.8787], ["Ho", 0.2886, 0.8229, 0.7429], ["Ho", 0.3312, 0.3528, 0.933], ["O", 0.7435, 0.9687, 0.7702], ["Hf", 0.1603, 0.5404, 0.9333], ["O", 0.841, 0.1743, 0.645], ["Ho", 0.5832, 0.8202, 0.802], ["Hf", 0.4184, 0.5949, 0.7446], ["O", 0.8258, 0.1662, 0.9633], ["Ho", 0.5212, 0.8584, 0.6772], ["Hf", 0.0195, 0.8519, 0.6749]]}, "definitions": "The barrier for holes is the channel's valence edge less the insulator's, and that for electrons is the insulator's conduction edge less the channel's. By our own rule, the glass's valence edge passes over one filled level for every 20 anions, which in oxides usually puts it 0.2 to 0.7 eV under the highest, and with nitrogen can put it further. Its conduction edge passes over up to as many empty levels that are spread over fewer than ten atoms.", "run_times": ["r²SCAN and HSE06 on the channel's crystal in our DFT code (8 atoms): 8 s on 16 vCPUs (Intel Xeon).", "melt, quench and vibrations of the glass with PET-MAD, 6 runs (98 atoms): 1,692 to 2,451 s each on 4 vCPUs (AMD EPYC).", "r²SCAN relaxation of the glass in our DFT code, 6 runs (98 atoms): 206 to 515 s each on 16 vCPUs (Intel Xeon).", "levels of the glass in our DFT code, once with HSE06 and twice with dielectric-dependent PBE0, 6 runs (98 atoms): 301 to 1,038 s each on 16 vCPUs (AMD EPYC, Intel Xeon).", "melt and quench of the insulator on the channel with PET-MAD, 10 runs (270 atoms): 1,234 to 2,832 s each on 16 vCPUs (AMD EPYC).", "r²SCAN relaxation of the stack in our DFT code, 10 runs (366 atoms): 221 to 665 s each on 16 vCPUs (AMD EPYC, Intel Xeon)."]}